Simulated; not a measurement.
{"formula": "LaAg3F12", "space_group": "R-3c", "property": "refractive index and optical absorption", "method": {"name": "r²SCAN by independent particles, moved to HSE06's gap, without excitons, local fields, phonons or spin–orbit coupling", "program": "dft", "known_error": "In our tests on 54 crystals with direct gaps over 1.2 eV, it missed the refractive index measured below the gap by 3% on average, while Abbe numbers were about a quarter too high, and absorption near the edge was often only half the measured."}, "notes": ["r²SCAN misplaces the f levels of La, so the transitions from or to them are unreliable.", "If this gap lies between the filled and the empty d levels of Ag, excitations within that shell can absorb light far below it.", "The onsets share the error of HSE06's gap. In our one test on a compound with trivalent Cu, Ag or Au, the mixed-valent AgO, HSE06's gap was a few tenths of an eV narrower than the measured one, though it often overstates other metals' gaps between d levels.", "Coordinates of k are in the reciprocal axes of the conventional cell.", "The remaining notes are on the crystal's structure and ground state.", "In our tests on oxides and fluorides of Cu or Ag that is beyond divalent, the gap in r²SCAN was typically 45 to 65% narrower than HSE06's, which may itself be too wide."], "structure": {"cell": {"a": 10.047, "c": 14.808}, "sites": [["Ag", "18e", 0.3595, 0, 0.25], ["La", "6a", 0, 0, 0.25], ["F", "36f", 0.0446, 0.5191, 0.4211], ["F", "36f", 0.08, 0.1758, 0.5954]], "relaxed_in": "r²SCAN", "starting_structure": "a calculated one from the Alexandria database"}, "values": {"refractive_index_at_long_wavelengths": 1.86, "electronic_permittivity": 3.46, "refractive_index_at_589_nm": 1.94, "refractive_index_at_589_nm_by_polarisation": {"across c": 2.11, "along c": 1.53}, "birefringence_at_long_wavelengths": 0.499, "birefringence_at_589_nm": 0.585, "abbe_number": 14, "onset_of_direct_absorption_at_1_per_μm_eV": 3.61, "onset_above_band_gap_eV": 0.03, "onset_of_direct_absorption_at_10_per_μm_eV": 3.76, "direct_absorption_at_589_nm_per_μm": 0, "efficiency_of_an_ideal_solar_cell_0.5_μm_thick_by_direct_absorption_percent": 0.8}, "ground_state": {"method": "r²SCAN", "program": "dft", "energy_above_hull_meV_per_atom": 39, "magnetic_order": "none"}, "notes_on_the_results": {"notes": ["Every transition is moved up by 1.59 eV, which makes the least direct gap 3.61 eV, as in HSE06. The band gap in HSE06 is 3.58 eV, and without phonons nothing is absorbed between the two.", "The transition across r²SCAN's least direct gap, at a point near k = (0, 0.35, 0.3), is forbidden or nearly so: its Kane energy 2|p|²/m is under 0.01 eV. The first transition at that point whose mean Kane energy is 1 eV or more lies 2.32 eV higher.", "The polarisations' onsets lie close together: their spread, from where one reaches 1 per μm to where all do, is 0.01 eV.", "Up to 11 eV, the mean ε₂, smoothed by 0.1 eV, has peaks of 2.7 at 4.0 eV, 2.8 at 4.6 eV, 3.2 at 5.2 eV and 8.4 at 6.0 eV.", "In hindsight, the test on AgO probably shows no error of HSE06's.", "The remaining notes are on the crystal's structure and ground state.", "The crystal's relaxation began in space group R3c with 32 atoms in the primitive cell, and ended within 0.03 Å of the higher symmetry of space group R-3c."]}, "run_times": {"this_property": ["HSE06 single point with band energies (32 atoms, 3×3×3 k-mesh, bands at 4 k-points): 83 s on 16 vCPUs (AMD EPYC).", "r²SCAN single point with independent-particle optics (32 atoms, 50 k-points, 270 bands, k·p interpolation between the k-points): 2.6 min on 4 vCPUs (AMD EPYC).", "r²SCAN single point with independent-particle optics (32 atoms, 50 k-points, 1 k-point for the optics, 69 empty bands): 79 s on 4 vCPUs (AMD EPYC).", "Together these used 38 vCPU-minutes."]}}